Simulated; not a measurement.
{"formula": "Ti6VGa", "space_group": "Amm2", "property": "relaxed structure and formation energy", "method": {"name": "r²SCAN", "program": "dft", "known_error": "On magnetic metals in our tests, it missed measured formation enthalpies by 0.08 eV per atom and volumes by 2% on average. Its competing phases and elements may have used any of our builds. Put on one zero, their energies agreed within 0.13 meV per atom in nine of ten, but about one magnetic run in fifty ended in another state."}, "notes": ["A learned potential took the relaxation's first steps, and DFT finished it. No distortion of lower symmetry was looked for, except any that an order of spins or orbitals brings, so the crystal may be unstable against one.", "The hull is built from a list of measured and predicted phases of these elements, in the same method. Most of those were relaxed by a learned potential and then loosely by DFT, which in a few left the potential's cell as it was.", "In our tests the cohesive energies of 22 transition metals missed by 0.4 eV per atom on average, and a compound carries its elements' errors in proportion.", "The states at the Fermi level are averaged over about 0.1 eV.", "A label such as Ti1 counts that element's sites, in the structure's order.", "The formation energy is relative to ω-Ti (lower in r²SCAN than its usual form), bcc V and α-Ga.", "Our list of phases has no other structure of this formula, so none was compared.", "r²SCAN can give a metal moments that are too large, or that the real one lacks, and can choose the wrong order."], "caution": "Some of these results are doubtful; see the notes after them.", "structure": {"cell": {"a": 4.558, "b": 6.411, "c": 9.198}, "sites": [["Ti", "2a", 0, 0, 0], ["Ti", "2b", 0.5, 0, 0.253], ["Ti", "4d", 0, 0.2492, 0.7465], ["Ti", "4e", 0.5, 0.2378, 0.5072], ["V", "2a", 0, 0, 0.4921], ["Ga", "2b", 0.5, 0, 0.7642]], "relaxed_in": "r²SCAN", "before_relaxation": {"source": "a calculated one from the Alexandria database", "space_group": "P-6m2", "cell": {"a": 5.738, "c": 4.606}, "sites": [["Ti", "3j", 0.4964, 0.5036, 0], ["Ti", "3k", 0.8382, 0.1618, 0.5], ["V", "1a", 0, 0, 0], ["Ga", "1d", "1/3", "2/3", 0.5]]}}, "values": {"formation_energy_eV_per_atom": -0.131, "energy_above_hull_meV_per_atom": 45, "cohesive_energy_eV_per_atom": 4.58, "band_gap_eV": 0.0, "states_at_fermi_level_per_eV_per_atom": 0.8, "unenhanced_sommerfeld_coefficient_mJ_per_K2_per_mol_of_atoms": 1.89, "density_g_per_cm3": 5.04, "volume_Å3_per_atom": 16.8, "magnetic_order": "antiferromagnetic", "kind_of_order_is_decided_in_this_method": true, "net_moment_μB_per_formula_unit": 0.0, "dimensions_of_bonding": 3, "is_polar": true, "nearest_neighbours_Å": {"Ti–V": 2.75, "Ti–Ti": 2.78, "Ti–Ga": 2.79}, "neighbours": {"Ti1": "10 Ti (2 at 2.78, 6 at 2.83 and 2 at 3.26 Å), 2 Ga at 3.15 Å and 2 V at 3.21 Å", "Ti2": "10 Ti (6 at 2.79, 2 at 2.82 and 2 at 3.26 Å), 2 V at 3.17 Å and 2 Ga at 3.21 Å", "Ti3": "2 V at 2.77 and 2.83 Å, 10 Ti (4 at 2.78 to 2.83 and 6 at 3.17 to 3.31 Å) and 2 Ga at 2.79 Å", "Ti4": "2 V at 2.75 Å, 10 Ti at 2.79 to 3.36 Å and 2 Ga at 2.80 and 2.81 Å", "V": "12 Ti at 2.75 to 3.21 Å", "Ga": "12 Ti at 2.79 to 3.21 Å"}, "shortest_distances_of_other_pairs_Å": {"V–Ga": 3.39}, "lowest_mixture_of_other_formulas": [{"formula": "Ti3Ga", "space_group": "P6_3/mmc", "share_of_atoms": 0.5, "formation_energy_eV_per_atom": -0.346, "structure_is_from": "the Materials Project"}, {"formula": "Ti", "share_of_atoms": 0.312}, {"formula": "TiV2", "space_group": "I4/mmm", "share_of_atoms": 0.188, "formation_energy_eV_per_atom": -0.016, "structure_is_from": "Alexandria"}], "energy_above_that_mixture_meV_per_atom": 45}, "notes_on_the_results": {"notes": ["The crystal's relaxation began in space group P-6m2 with 8 atoms in the primitive cell, and didn't keep that symmetry.", "Against the structure on which the magnetic orders were first compared, the lowest one's relaxation strains the crystal by up to 10.3% and shifts atoms by up to 0.44 Å."]}, "run_times": {"relaxation_and_ground_state": ["The learned potential PET-OMat, first guess at the structure, which DFT may not use (8 atoms): 8 s on 4 vCPUs (Intel Xeon).", "r²SCAN single point, 4 runs (8 atoms, spin-polarised): from 21 s to 72 s (both of those: 80 k-points) on 4 vCPUs, summing to 3.5 min.", "r²SCAN relaxation, 9 runs (spin-polarised): from 16 s (8 atoms, 392 k-points, 5 steps) to 4.6 min (32 atoms, 100 k-points, 14 steps) on 16 vCPUs, summing to 11 min.", "r²SCAN single point, 12 runs: from 9 s (8 atoms, 288 k-points, light settings) to 51 s (8 atoms, 1,100 k-points, spin-polarised) on 4 vCPUs, summing to 5.5 min.", "r²SCAN single point, 11 runs (spin-polarised): from 9 s (16 atoms, 144 k-points, light settings) to 3.7 min (32 atoms, 396 k-points) on 16 vCPUs, summing to 9.0 min.", "r²SCAN single point with band energies (16 atoms, 320 k-points, bands at 174 k-points, spin-polarised): 61 s on 16 vCPUs (AMD EPYC).", "Together these used 6.2 vCPU-hours."]}}